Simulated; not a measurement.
{"formula": "Sc7SbS5", "space_group": "Cmcm", "property": "band gap", "method": {"name": "HSE06, without phonons or spin–orbit coupling", "program": "dft", "known_error": "In our tests HSE06 closed several narrow gaps, of up to 0.3 eV, and an optical one of 0.75 eV. A zero can also be false where the real crystal has a lower symmetry."}, "notes": ["The calculation keeps the crystal's symmetry, so it could miss a gap that needs orbitals or charges to order, or atoms to pair."], "structure": {"cell": {"a": 3.745, "b": 12.142, "c": 21.814}, "sites": [["Sc", "4c", 0, 0.4832, 0.25], ["Sc", "8f", 0, 0.0955, 0.6143], ["Sc", "8f", 0, 0.1755, 0.1735], ["Sc", "8f", 0, 0.3602, 0.5364], ["Sb", "4c", 0, 0.803, 0.25], ["S", "4a", 0, 0, 0], ["S", "8f", 0, 0.2747, 0.0716], ["S", "8f", 0, 0.4555, 0.6403]], "relaxed_in": "r²SCAN", "starting_structure": "a calculated one from the Alexandria database"}, "values": {"band_gap_eV": 0.0, "band_gap_with_spin_orbit_eV": null}, "ground_state": {"method": "r²SCAN", "program": "dft", "energy_above_hull_meV_per_atom": 17, "band_gap_eV": 0.0, "band_gap_with_spin_orbit_eV": 0.0, "magnetic_order": "none"}, "notes_on_the_results": {"notes": ["HSE06 with spin–orbit coupling wasn't run, since so plain a metal would have no gap with it either."]}, "run_times": {"this_property": ["HSE06 single point with band energies (26 atoms, 54 k-points, bands at 11 k-points): 93 s on 32 vCPUs (AMD EPYC)."]}}